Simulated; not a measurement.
{"formula": "Np4Ru7Ge6", "space_group": "Im-3m", "property": "relaxed structure and formation energy", "method": {"name": "r²SCAN", "program": "dft", "known_error": "On compounds of Pa to Cm in our tests, with or without rVV10, it missed over 50 measured formation enthalpies by 0.07 to 0.08 eV per atom and 147 volumes by 2.2% on average."}, "notes": ["A learned potential took the relaxation's first steps, and DFT finished it. No distortion of lower symmetry was looked for, except any that an order of spins or orbitals brings, so the crystal may be unstable against one.", "The values with spin–orbit coupling rest on a further run, with no atom moved and the spins started along c. All the others leave it out. With Pa to Cm we haven't tested the coupling's effect on the formation energy against measurement, and it can differ much between functionals and between programs.", "The hull is built from a list of measured and predicted phases of these elements, in the same method. Most of those were relaxed by a learned potential and then loosely by DFT, which in a few left the potential's cell as it was.", "In our tests the cohesive energies of 22 transition metals missed by 0.4 eV per atom on average, and a compound carries its elements' errors in proportion.", "In our tests the cohesive energies of Th to Cm missed by up to 1 eV per atom.", "The states at the Fermi level are averaged over about 0.1 eV.", "A label such as Ru1 counts that element's sites, in the structure's order.", "The formation energy is relative to α-Np, hcp Ru and diamond Ge.", "Our list of phases has no other structure of this formula, so none was compared.", "A partly filled 5f shell has several states in r²SCAN, and a calculation can end in one that is up to 0.1 eV per atom above the lowest, with another gap and another ranking of the magnetic orders. In our tests, r²SCAN's volumes for metals with moments on uranium, plutonium or americium ran from 6% too small to 15% too large.", "The moments on neptunium are the spins alone, without the orbital moment, which opposes the spin and is usually as large or larger. The real moments on neptunium, and their order, may be quite different, and in many such metals they vanish.", "Neptunium has no stable isotope, so this crystal is radioactive.", "DFT can miss strong correlation in the 5f bands of neptunium, so the real states at the Fermi level may be quite different.", "r²SCAN can give a metal moments that are too large, or that the real one lacks, and can choose the wrong order."], "values": {"formation_energy_eV_per_atom": -0.591, "energy_above_hull_meV_per_atom": 0, "cohesive_energy_eV_per_atom": 5.58, "band_gap_eV": 0.0, "states_at_fermi_level_per_eV_per_atom": 0.5, "unenhanced_sommerfeld_coefficient_mJ_per_K2_per_mol_of_atoms": 1.19, "density_g_per_cm3": 12.06, "volume_Å3_per_atom": 16.95, "magnetic_order": "ferrimagnetic", "kind_of_order_is_decided_in_this_method": true, "net_moment_μB_per_formula_unit": 11.04, "formation_energy_with_spin_orbit_eV_per_atom": -0.605, "band_gap_with_spin_orbit_eV": 0.0, "states_at_fermi_level_with_spin_orbit_per_eV_per_atom": 0.62, "dimensions_of_bonding": 3, "is_polar": false, "nearest_neighbours_Å": {"Ru–Ge": 2.59, "Np–Ru": 2.94}, "neighbours": {"Np": "6 Ru at 2.94 Å and 6 Ge at 2.99 Å [distorted cuboctahedron]", "Ru1": "6 Ge at 2.59 Å [octahedron]", "Ru2": "4 Ge at 2.60 Å, 4 Ru at 2.94 Å and 4 Np at 2.94 Å", "Ge": "5 Ru (1 at 2.59 and 4 at 2.60 Å) and 4 Np at 2.99 Å"}, "shortest_distances_of_other_pairs_Å": {"Ge–Ge": 3.13}, "lowest_mixture_of_other_formulas": [{"formula": "NpRu2Ge2", "space_group": "I4/mmm", "share_of_atoms": 0.774, "formation_energy_eV_per_atom": -0.612, "structure_is_by_analogy": true}, {"formula": "Np2Ru3Ge", "space_group": "R-3m", "share_of_atoms": 0.204, "formation_energy_eV_per_atom": -0.477, "structure_is_from": "Alexandria"}, {"formula": "Np4Ge3", "space_group": "I-43d", "share_of_atoms": 0.022, "formation_energy_eV_per_atom": -0.663, "structure_is_by_analogy": true}], "energy_above_that_mixture_meV_per_atom": -6}, "structure": {"cell": {"a": 8.321}, "sites": [["Np", "8c", 0.25, 0.25, 0.25], ["Ru", "2a", 0, 0, 0], ["Ru", "12d", 0.25, 0, 0.5], ["Ge", "12e", 0.3117, 0, 0]], "relaxed_in": "r²SCAN", "before_relaxation": {"source": "a calculated one from the Open Quantum Materials Database", "space_group": "Im-3m", "cell": {"a": 8.332}, "sites": [["Np", "8c", 0.25, 0.25, 0.25], ["Ru", "2a", 0, 0, 0], ["Ru", "12d", 0.25, 0, 0.5], ["Ge", "12e", 0.3096, 0, 0]]}}, "notes_on_the_results": {"notes": ["The relaxed crystal is itself among the listed phases, one from Alexandria."]}, "run_times": {"relaxation_and_ground_state": ["r²SCAN single point, 4 runs (17 atoms, spin-polarised): from 39 s (32 k-points) to 75 s (6×6×6 k-mesh, light settings) on 4 vCPUs (AMD EPYC), summing to 3.9 min.", "r²SCAN single point, 7 runs (spin-polarised): from 36 s (17 atoms, 7×7×7 k-mesh) to 32 min (68 atoms, 72 k-points) on 16 vCPUs (AMD EPYC), summing to 97 min.", "r²SCAN single point (34 atoms, 108 k-points, spin-polarised, light settings): 12 min on 32 vCPUs (Intel Xeon).", "r²SCAN relaxation, 2 runs (spin-polarised): 97 s (17 atoms, 6×6×6 k-mesh, 5 steps) and 7.2 min (34 atoms, 5×5×5 k-mesh, 6 steps) on 16 vCPUs (AMD EPYC).", "r²SCAN relaxation (68 atoms, 75 k-points, spin-polarised, 6 steps): 3.7 h on 32 vCPUs (Intel Xeon).", "r²SCAN relaxation, with its SCF unconverged (68 atoms, 75 k-points, spin-polarised): 35 min on 16 vCPUs (AMD EPYC).", "r²SCAN single point with band energies (17 atoms, 7×7×7 k-mesh, bands at 47 k-points, spin-polarised): 50 s on 16 vCPUs (AMD EPYC).", "r²SCAN single point with density of states (17 atoms, 4×4×4 k-mesh, 8×8×8 k-mesh for the density of states, spin-polarised): 25 s on 16 vCPUs (AMD EPYC).", "r²SCAN+SOC single point with density of states (17 atoms, 4×4×4 k-mesh, 8×8×8 k-mesh for the density of states): 7.4 min on 16 vCPUs (AMD EPYC).", "Together these used 164 vCPU-hours."]}}